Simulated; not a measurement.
{"formula": "Pd12Pt5Ag", "space_group": "C2/m", "property": "relaxed structure and formation energy", "method": {"name": "r²SCAN", "program": "dft", "known_error": "On alloys and other crystals with few anions or none in our tests, it missed measured formation enthalpies by 0.05 eV per atom and volumes by 1.5% on average. Its competing phases and elements may have used any of our builds. Put on one zero, their energies agreed within 0.13 meV per atom in nine of ten, but about one magnetic run in fifty ended in another state."}, "notes": ["A learned potential took the relaxation's first steps, and DFT finished it. No distortion of lower symmetry was looked for, except any that an order of spins or orbitals brings, so the crystal may be unstable against one.", "The values with spin–orbit coupling rest on a further run, with no atom moved and the spins started along c. All the others leave it out.", "The hull is built from a list of measured and predicted phases of these elements, in the same method. Most of those were relaxed by a learned potential and then loosely by DFT, which in a few left the potential's cell as it was.", "In our tests the cohesive energies of 22 transition metals missed by 0.4 eV per atom on average, and a compound carries its elements' errors in proportion.", "The states at the Fermi level are averaged over about 0.1 eV.", "A label such as Pd1 counts that element's sites, in the structure's order.", "The formation energy is relative to fcc Pd (ferromagnetic in r²SCAN, unlike the real metal; the moments lower that metal by about 10 meV per Pd atom), fcc Pt and fcc Ag.", "Our list of phases has no other structure of this formula, so none was compared.", "The magnetic orders were compared without spin–orbit coupling, which is strong on Pt, and can change which is lowest."], "caution": "Some of these results are doubtful; see the notes after them.", "structure": {"cell": {"a": 14.455, "b": 8.32, "c": 4.813, "beta": 109.65}, "sites": [["Pd", "4g", 0, 0.3329, 0], ["Pd", "4h", 0, 0.1648, 0.5], ["Pd", "8j", 0.1663, 0.167, 0.9987], ["Pd", "8j", 0.1672, 0.3338, 0.503], ["Pt", "2a", 0, 0, 0], ["Pt", "4i", 0.1653, 0, 0.4951], ["Pt", "4i", 0.3314, 0, 0.9901], ["Ag", "2d", 0, 0.5, 0.5]], "relaxed_in": "r²SCAN", "before_relaxation": {"source": "a calculated one from the Alexandria database", "space_group": "C2/m", "cell": {"a": 14.51, "b": 8.406, "c": 4.861, "beta": 109.52}, "sites": [["Pd", "4g", 0, 0.3325, 0], ["Pd", "4h", 0, 0.165, 0.5], ["Pd", "8j", 0.1663, 0.1668, 0.9988], ["Pd", "8j", 0.1671, 0.3341, 0.5025], ["Pt", "2a", 0, 0, 0], ["Pt", "4i", 0.1652, 0, 0.4949], ["Pt", "4i", 0.3312, 0, 0.9906], ["Ag", "2d", 0, 0.5, 0.5]]}}, "values": {"formation_energy_eV_per_atom": -0.021, "energy_above_hull_meV_per_atom": 15, "cohesive_energy_eV_per_atom": 4.49, "band_gap_eV": 0.0, "states_at_fermi_level_per_eV_per_atom": 1.26, "unenhanced_sommerfeld_coefficient_mJ_per_K2_per_mol_of_atoms": 2.98, "density_g_per_cm3": 14.38, "volume_Å3_per_atom": 15.14, "magnetic_order": "ferromagnetic", "kind_of_order_is_decided_in_this_method": true, "net_moment_μB_per_formula_unit": 6.64, "formation_energy_with_spin_orbit_eV_per_atom": -0.026, "band_gap_with_spin_orbit_eV": 0.0, "states_at_fermi_level_with_spin_orbit_per_eV_per_atom": 1.58, "dimensions_of_bonding": 3, "is_polar": false, "nearest_neighbours_Å": {"Pd–Pd": 2.74, "Pd–Pt": 2.75, "Pt–Pt": 2.75, "Pd–Ag": 2.78}, "neighbours": {"Pd1": "3 Pt (1 at 2.77 and 2 at 2.79 Å), 7 Pd (2 at 2.77, 3 at 2.78 and 2 at 2.79 Å) and 2 Ag at 2.78 Å [cuboctahedron]", "Pd2 and Pd4": "7 Pd at 2.74 to 2.79 Å, 4 Pt at 2.75 to 2.80 Å and 1 Ag at 2.78 to 2.79 Å [cuboctahedron]", "Pd3": "7 Pd at 2.76 to 2.79 Å and 5 Pt (3 at 2.77, 1 at 2.78 and 1 at 2.79 Å) [cuboctahedron]", "Pt1 and Pt2": "2 Pt at 2.75 to 2.76 Å and 10 Pd at 2.76 to 2.79 Å [cuboctahedron]", "Pt3": "10 Pd at 2.75 to 2.80 Å, 1 Pt at 2.76 Å and 1 Ag at 2.82 Å [cuboctahedron]", "Ag": "10 Pd (8 at 2.78 and 2 at 2.79 Å) and 2 Pt at 2.82 Å [cuboctahedron]"}, "lowest_mixture_of_other_formulas": [{"formula": "Pd5Pt3", "space_group": "R-3m", "share_of_atoms": 0.593, "formation_energy_eV_per_atom": -0.035, "structure_is_from": "Alexandria"}, {"formula": "Pd6PtAg", "space_group": "Fm-3m", "share_of_atoms": 0.37, "formation_energy_eV_per_atom": -0.036, "structure_is_by_analogy": true}, {"formula": "Pd2PtAg", "space_group": "Cmmm", "share_of_atoms": 0.037, "formation_energy_eV_per_atom": -0.066, "structure_is_from": "OQMD"}], "energy_above_that_mixture_meV_per_atom": 15}, "notes_on_the_results": {"notes": ["DFT often gives a metal weak moments that the real one lacks, so this one's may not be real.", "Spin–orbit coupling's change in the states at the Fermi level is so large that it may come from a sharp peak in the density of states, and is then unreliable.", "Spin–orbit coupling takes its largest spin moment from 0.45 to 0.15 μB."]}, "run_times": {"relaxation_and_ground_state": ["The learned potential PET-MAD, first guess at the structure, which DFT may not use (18 atoms): 15 s on 4 vCPUs (AMD EPYC).", "r²SCAN single point (18 atoms, 40 k-points, spin-polarised): 48 s on 4 vCPUs (Intel Xeon).", "r²SCAN single point, 15 runs (18 atoms): from 16 s (192 k-points, light settings) to 3.3 min (768 k-points, spin-polarised) on 16 vCPUs, summing to 14 min.", "r²SCAN relaxation, 2 runs (18 atoms): 63 s (135 k-points, spin-polarised, 4 steps) and 1.8 min (768 k-points, 5 steps) on 16 vCPUs (Intel Xeon).", "r²SCAN single point with band energies (18 atoms, 768 k-points, bands at 222 k-points, spin-polarised): 3.0 min on 16 vCPUs (Intel Xeon).", "r²SCAN single point with density of states (18 atoms, 75 k-points, 600-point k-mesh for the density of states, spin-polarised): 77 s on 16 vCPUs (Intel Xeon).", "r²SCAN+SOC single point with density of states (18 atoms, 75 k-points, 600-point k-mesh for the density of states): 4.2 min on 16 vCPUs (Intel Xeon).", "Together these used 6.9 vCPU-hours."]}}